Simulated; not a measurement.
{"formula": "SrY2Si3O10", "space_group": "P-1", "property": "relaxed structure and formation energy", "method": {"name": "r²SCAN", "program": "dft", "known_error": "On oxides and halides in our tests, it missed measured formation enthalpies by 0.07 eV per atom and volumes by 1% on average. Its competing phases and elements may have used any of our builds. Put on one zero, their energies agreed within 0.13 meV per atom in nine of ten, but about one magnetic run in fifty ended in another state."}, "notes": ["A learned potential took the relaxation's first steps, and DFT finished it. No distortion of lower symmetry was looked for, except any that an order of spins or orbitals brings, so the crystal may be unstable against one.", "The hull is built from a list of measured and predicted phases of these elements, in the same method. Most of those were relaxed by a learned potential and then loosely by DFT, which in a few left the potential's cell as it was.", "In our tests the cohesive energies of 22 transition metals missed by 0.4 eV per atom on average, and a compound carries its elements' errors in proportion.", "A label such as Y1 counts that element's sites, in the structure's order.", "Our list of phases has no other structure of this formula, so none was compared.", "The gap in r²SCAN is typically 20 to 30% too narrow, by our tests."], "structure": {"cell": {"a": 6.763, "b": 6.901, "c": 9.281, "alpha": 72.31, "beta": 86.39, "gamma": 88.05}, "sites": [["Sr", "2i", 0.0977, 0.4057, 0.3179], ["Y", "2i", 0.3406, 0.237, 0.6903], ["Y", "2i", 0.3609, 0.7458, 0.9927], ["Si", "2i", 0.1651, 0.8583, 0.3319], ["Si", "2i", 0.1726, 0.2272, 0.0412], ["Si", "2i", 0.3791, 0.755, 0.6273], ["O", "2i", 0.0303, 0.2781, 0.618], ["O", "2i", 0.0329, 0.7088, 0.0371], ["O", "2i", 0.1153, 0.0855, 0.2195], ["O", "2i", 0.2397, 0.8859, 0.4883], ["O", "2i", 0.2698, 0.5445, 0.7169], ["O", "2i", 0.3184, 0.3994, 0.0656], ["O", "2i", 0.3226, 0.1029, 0.9546], ["O", "2i", 0.3308, 0.7427, 0.2506], ["O", "2i", 0.3862, 0.8945, 0.7404], ["O", "2i", 0.4116, 0.2929, 0.4482]], "relaxed_in": "r²SCAN", "before_relaxation": {"source": "a measured one from the Crystallography Open Database", "space_group": "P-1", "cell": {"a": 6.757, "b": 6.885, "c": 9.273, "alpha": 72.42, "beta": 86.37, "gamma": 88.37}, "sites": [["Sr", "2i", 0.098, 0.4037, 0.3187], ["Y", "2i", 0.3423, 0.239, 0.6905], ["Y", "2i", 0.3595, 0.746, 0.9913], ["Si", "2i", 0.1642, 0.8581, 0.3314], ["Si", "2i", 0.1729, 0.2272, 0.0411], ["Si", "2i", 0.3792, 0.756, 0.627], ["O", "2i", 0.0314, 0.2781, 0.6185], ["O", "2i", 0.0314, 0.7086, 0.0375], ["O", "2i", 0.1145, 0.0857, 0.2189], ["O", "2i", 0.2401, 0.8853, 0.4877], ["O", "2i", 0.2702, 0.5463, 0.7181], ["O", "2i", 0.319, 0.399, 0.0667], ["O", "2i", 0.323, 0.1032, 0.9538], ["O", "2i", 0.3303, 0.7424, 0.2498], ["O", "2i", 0.3869, 0.8971, 0.7391], ["O", "2i", 0.4129, 0.295, 0.4478]]}}, "values": {"formation_energy_eV_per_atom": -3.437, "energy_above_hull_meV_per_atom": 0, "cohesive_energy_eV_per_atom": 6.72, "band_gap_eV": 5.75, "gap_is_direct": false, "least_direct_gap_eV": 5.88, "density_g_per_cm3": 4.11, "volume_Å3_per_atom": 12.87, "magnetic_order": "none", "dimensions_of_bonding": 3, "is_polar": false, "nearest_neighbours_Å": {"Si–O": 1.59, "Y–O": 2.19, "Sr–O": 2.49}, "neighbours": {"Sr": "9 O at 2.49 to 3.18 Å and 2 Si at 3.18 and 3.21 Å [1 more O at 3.58 Å]", "Y1": "6 O at 2.19 to 2.34 Å [YO₆ octahedron, angles 74 to 107°]", "Y2": "7 O at 2.24 to 2.55 Å [1 more O at 3.36 Å]", "Si1, Si2 and Si3": "4 O at 1.59 to 1.68 Å [SiO₄ tetrahedron, angles 102 to 121°]", "O1": "1 Si at 1.61 Å, 1 Y at 2.23 Å and 2 Sr at 2.54 and 2.67 Å", "O2": "1 Si at 1.59 Å, 1 Y at 2.24 Å and 1 Sr at 2.85 Å", "O3": "2 Si at 1.64 and 1.68 Å (138° apart) and 1 Sr at 2.63 Å", "O4": "2 Si at 1.63 and 1.66 Å (137° apart) and 1 Sr at 3.18 Å", "O5 and O10": "1 Si at 1.61 to 1.62 Å, 1 Y at 2.19 to 2.24 Å and 1 Sr at 2.49 to 2.52 Å", "O6 and O8": "1 Si at 1.63 to 1.65 Å, 2 Y at 2.30 to 2.46 Å and 1 Sr at 2.71 to 2.74 Å", "O7": "1 Si at 1.63 Å and 3 Y (1 at 2.34, 1 at 2.39 and 1 at 2.55 Å)", "O9": "1 Si at 1.63 Å and 2 Y at 2.25 and 2.28 Å"}, "shortest_distances_of_other_pairs_Å": {"Si–Si": 3.06, "Y–Si": 3.16, "Sr–Y": 3.62, "Y–Y": 3.69}, "lowest_mixture_of_other_formulas": [{"formula": "Y2Si2O7", "space_group": "C2/m", "share_of_atoms": 0.688, "formation_energy_eV_per_atom": -3.505, "structure_is_from": "the Materials Project"}, {"formula": "SrSiO3", "space_group": "C2/c", "share_of_atoms": 0.312, "formation_energy_eV_per_atom": -3.271, "structure_is_from": "the Materials Project"}], "energy_above_that_mixture_meV_per_atom": -5}, "measured": ["Measured at an unlisted temperature: a = 6.757 Å, b = 6.885 Å, c = 9.273 Å, α = 72.42°, β = 86.37° and γ = 88.37° (Wierzbicka-Wieczorek et al., European Journal of Mineralogy, 2009; COD 9016530). The relaxed volume is 0.3% larger. In the measured cell, the relaxed fractional coordinates put every atom within 0.02 Å of its measured place.", "Measured: volume 12.83 Å³/atom (diffraction)."], "notes_on_the_results": {"notes": ["Through its 9 O, Sr shares a face with 1 Y, edges with 1 Sr, 2 Y and 4 Si, and corners with 2 Y and 3 Si. Through its 6 O, Y1 shares edges with 2 Sr and 2 Y, and corners with 1 Sr and 6 Si. Through its 7 O, Y2 shares a face with 1 Sr, edges with 4 Y and 1 Si, and corners with 1 Sr and 5 Si. Through its 4 O, Si1 shares edges with 2 Sr, and corners with 1 Sr, 3 Y and 2 Si (Si–O–Si 137 to 138°). Through its 4 O, Si2 shares edges with 1 Sr and 1 Y, and corners with 1 Sr, 4 Y and 1 Si (Si–O–Si 138°). Through its 4 O, Si3 shares an edge with 1 Sr, and corners with 1 Sr, 4 Y and 1 Si (Si–O–Si 137°).", "The formation energy is relative to fcc Sr (ferromagnetic in r²SCAN, unlike the real metal; the moments lower that metal by about 8 meV per Sr atom), hcp Y (ferromagnetic in r²SCAN, unlike the real metal; the moments lower that metal by about 40 meV per Y atom), diamond Si and O₂ molecules.", "The relaxed crystal is itself among the listed phases, one from the Materials Project, and the Materials Project or the COD lists a sample in its space group.", "No moments survive from a start with parallel spins.", "The band gap is indirect, from the zone-boundary point k = (0.5, 0.5, 0) to Γ. The least direct gap lies at Γ. Here k is in the reciprocal axes of the conventional cell."]}, "run_times": {"relaxation_and_ground_state": ["The learned potential PET-MAD, first guess at the structure, which DFT may not use (32 atoms): 16 s on 4 vCPUs (Intel Xeon).", "r²SCAN single point, 2 runs (32 atoms): 10 s (24 k-points, spin-polarised) and 19 s (120 k-points) on 16 vCPUs (AMD EPYC).", "r²SCAN relaxation (32 atoms, 24 k-points, 5 steps): 14 s on 16 vCPUs (AMD EPYC).", "r²SCAN single point with band energies, 2 runs (32 atoms, 24 k-points): 17 s (bands at 30 k-points) and 30 s (bands at 105 k-points) on 16 vCPUs.", "Together these used 25 vCPU-minutes."]}}